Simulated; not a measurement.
{"formula": "Ga5P3Se3", "space_group": "Pmm2", "property": "Seebeck coefficient against doping and temperature", "of": {"carriers": "holes"}, "method": {"name": "Boltzmann equation at a constant relaxation time, on HSE06's bands with spin–orbit coupling, as our own script fitted them to its levels and r²SCAN's", "program": "The DFT code and BoltzTraP2 26.3.1", "known_error": "In our only tests with gaps over 1 eV in r²SCAN, on three oxides and TiCoSb, whose gaps reach 2.2 eV, it fell short of all 14 measured coefficients, typically by a third. Our checks add no k-points between the lines that a note describes, so a value can occasionally be off by several times what they show, above all where many bands cross near an edge, as in a supercell."}, "notes": ["Each mass is that of one parabolic band with as many holes and the same conductivity or Seebeck coefficient.", "While one sign of carrier conducts, the coefficient depends on how the relaxation time changes with energy, and not on its length. The second set of values has scattering in proportion to the density of states, which in doped crystals missed measurements by more, nearly always falling short, and sometimes had the wrong sign.", "The highest power factor is sought among the dopings of 10¹⁷ to 10²¹ per cm³ that give the coefficient the carriers' own sign, and leave the Fermi level within 0.5 eV of the gap.", "Doping only moves the Fermi level in the static crystal's bands, which is crude at 10²¹ per cm³. Phonon drag and polarons are left out, and whether the crystal can be so doped or so heated isn't calculated."], "caution": "Some of these results are doubtful; see the notes after them.", "values": {"net_doping_per_cm3": [1e+18, 1e+19, 1e+20, 1e+21], "seebeck_coefficient_microvolt_per_K": {"300 K": [520, 322, 130, 24], "600 K": [586, 388, 192, 44], "900 K": [626, 428, 232, 61]}, "seebeck_coefficient_with_scattering_by_density_of_states_microvolt_per_K": {"300 K": [507, 309, 116, 10], "600 K": [565, 367, 169, 34], "900 K": [601, 403, 206, 54]}, "seebeck_coefficient_by_axis_microvolt_per_K": {"a": {"300 K": [521, 323, 131, 28], "600 K": [588, 390, 195, 49], "900 K": [630, 432, 236, 66]}, "b": {"300 K": [null, null, null, null], "600 K": [null, null, null, null], "900 K": [null, null, null, null]}, "c": {"300 K": [515, 317, 123, -26], "600 K": [570, 372, 174, -25], "900 K": [597, 399, 199, -13]}}, "conductivity_over_relaxation_time_1e18_per_ohm_m_s": {"300 K": [0.039, 0.39, 3.7, 24], "600 K": [0.035, 0.35, 3.3, 23], "900 K": [0.031, 0.31, 3.0, 22]}, "conductivity_over_relaxation_time_by_axis_1e18_per_ohm_m_s": {"a": {"300 K": [0.099, 0.98, 9.4, 66], "600 K": [0.09, 0.89, 8.6, 64], "900 K": [0.082, 0.82, 7.9, 61]}, "b": {"300 K": [null, null, null, null], "600 K": [null, null, null, null], "900 K": [null, null, null, null]}, "c": {"300 K": [0.018, 0.18, 1.6, 5.3], "600 K": [0.015, 0.15, 1.4, 4.8], "900 K": [0.012, 0.12, 1.1, 4.3]}}, "undoped_seebeck_coefficient_microvolt_per_K": {"900 K": -515}, "undoped_seebeck_coefficient_with_scattering_by_density_of_states_microvolt_per_K": {"900 K": -804}, "undoped_seebeck_coefficient_by_axis_microvolt_per_K": {"a": {"900 K": -250}, "b": {"900 K": -1078}, "c": {"900 K": -773}}, "undoped_conductivity_over_relaxation_time_1e18_per_ohm_m_s": {"900 K": 0.00036}, "undoped_conductivity_over_relaxation_time_by_axis_1e18_per_ohm_m_s": {"a": {"900 K": 0.00064}, "b": {"900 K": 0.00018}, "c": {"900 K": 0.00026}}, "undoped_carriers_of_each_sign_per_cm3": {"900 K": 2900000000000000.0}, "fermi_level_below_the_valence_band_top_eV": {"300 K": [-0.1, -0.04, 0.04, 0.3], "600 K": [-0.25, -0.13, 0.01, 0.29], "900 K": [-0.41, -0.23, -0.04, 0.29]}, "conductivity_mass_in_electron_masses": {"300 K": [0.73, 0.73, 0.77, 1.2], "600 K": [0.81, 0.81, 0.84, 1.2], "900 K": [0.9, 0.9, 0.93, 1.3]}, "seebeck_mass_in_electron_masses": {"300 K": [1.2, 1.2, 1.1, 0.8], "600 K": [1.0, 1.0, 0.97, 0.73], "900 K": [0.93, 0.93, 0.9, 0.69]}, "highest_power_factor_over_relaxation_time_1e10_W_per_m_K2_s": {"300 K": 6.5, "600 K": 12, "900 K": 18}, "doping_at_that_power_factor_per_cm3": {"300 K": 6e+19, "600 K": 1e+20, "900 K": 2e+20}, "seebeck_coefficient_at_that_power_factor_microvolt_per_K": {"300 K": 169, "600 K": 170, "900 K": 172}, "gap_of_these_bands_eV": 1.58}, "structure": {"cell": {"a": 3.86, "b": 11.578, "c": 5.509}, "sites": [["Ga", "1a", 0, 0, 0], ["Ga", "2g", 0, 0.3365, 0.0084], ["Ga", "2h", 0.5, 0.1632, 0.4969], ["P", "1c", 0.5, 0, 0.7516], ["P", "2g", 0, 0.1667, 0.2493], ["Se", "1b", 0, 0.5, 0.2591], ["Se", "2h", 0.5, 0.3412, 0.7306]], "relaxed_in": "r²SCAN", "starting_structure": "a calculated one, made by putting other elements into a structure from the Materials Project or the Crystallography Open Database and relaxing it with the learned potential PET-OMat"}, "ground_state": {"method": "r²SCAN", "program": "dft", "energy_above_hull_meV_per_atom": 6, "magnetic_order": "none"}, "notes_on_the_results": {"notes": ["The bands are r²SCAN's, corrected by a fit to HSE06's own levels at 50 k-points. Near the edges the fit misses a point that is left out of it by about 13 meV, on average.", "The bands have a gap of 1.58 eV, against a gap of 1.07 eV in r²SCAN with spin–orbit coupling.", "Within 0.3 eV of their top, the valence bands have maxima at Γ (one valley).", "The sums count the calculated bands' states within 1.2 eV of the band edges, with BoltzTraP2's limit on the Fermi function's argument (fd._FD_XMAX) set to 60. For the second set, our script finds the mean squared velocity at each energy in bins of 0.005 meV, on up to eight randomly shifted k-meshes.", "BoltzTraP2 interpolated the bands from 430 k-points that symmetry leaves distinct, and misses further points near the edges by about 1 meV. The crystal's lattice planes lie up to 11.6 Å apart, so each k-point near a band edge was put on a line of 12 across the zone, at right angles to those planes. As a check, the sums were repeated with lines of half as many, and with a Fourier series that is smoother from one line to the next, each time with other random shifts. That changes the given tables of Seebeck coefficients and conductivities by 4% or less, with a coefficient's size taken as at least 86 μV/K and at most 500. Any that it changes by over 5%, or doesn't give, is null, as is an axis's coefficient wherever its conductivity is. So is any mass or power factor that rests on one, or itself changes by over 10%, or whose best doping isn't settled. The values along an axis are null wherever it conducts under 2% as well as the best, since the fit's errors of a few meV can exceed the bands' own dispersion along it.", "The undoped values hang on the gap, and the coefficient above all on the assumption that electrons and holes have the same relaxation time. At 900 K they hold only for a perfect crystal, since a real one's defects can outnumber so few carriers. At 300 and 600 K so few carriers cross the gap that they aren't given.", "The values without an axis are for grains of all orientations side by side. It can conduct under 5% as well along b as it does at best, so the coefficient there is of little use.", "The remaining notes are on the crystal's structure and ground state.", "At its size, the gap in r²SCAN is typically 20 to 40% too narrow, by our tests, and can be under half the real one."]}, "run_times": {"this_property": ["r²SCAN+SOC single point with band energies, 5 runs (11 atoms, 32 k-points): from 16 s (bands at 8 k-points) to 43 s (bands at 106 k-points) on 16 vCPUs (AMD EPYC), summing to 2.4 min.", "Gaussian-process model of a hybrid's correction to the bands, 4 runs: 1 to 2 s each on 4 vCPUs (AMD EPYC), summing to 7 s.", "HSE06+SOC single point with band energies, 3 runs (11 atoms, 18 k-points, light settings): from 2.2 min (bands at 12 k-points) to 3.4 min (bands at 18 k-points) on 16 vCPUs (AMD EPYC), summing to 8.1 min.", "r²SCAN+SOC single point with band energies, 2 runs (11 atoms, 32 k-points): 1.9 min (bands at 110 k-points) and 2.0 min (bands at 109 k-points) on 16 vCPUs (Intel Xeon).", "BoltzTraP2, band interpolation and Boltzmann transport, 3 runs (11 atoms, 18 bands): from 21 s (296 irreducible k-points) to 23 s (430 irreducible k-points) on 4 vCPUs (Intel Xeon), summing to 65 s.", "BoltzTraP2, band interpolation and search for valleys (11 atoms, 18 bands, 217 irreducible k-points): 4 s on 4 vCPUs (Intel Xeon).", "Together these used 3.9 vCPU-hours."]}}